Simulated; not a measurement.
{"formula": "ScMgPd2Ga2", "space_group": "P-3m1", "property": "surface energy and work function", "of": {"face": "(1 0 -1 1)", "termination": "half a plane of Sc, with Ga at 0.25 Å beneath it as cut"}, "method": {"name": "r²SCAN on a slab", "program": "dft", "known_error": "In our r²SCAN tests, work functions were 0.2 eV too low on average and up to 0.7 (37 faces of 16 crystals), and five elements' mean surface energies within 21% of measurement; compounds' are untested."}, "notes": ["The surface stress is rough: in our test on one face of a metal, it went from 0.8 to 1.9 N/m with the mesh and the thickness.", "The cut leaves half of one plane on each side, and a face that ends in a whole plane can have very different values.", "The cut breaks 12.8 Mg–Ga (2.93 Å), 12.8 Pd–Ga (2.53 to 2.92 Å), 9.6 Sc–Ga (2.96 Å), 9.6 Sc–Pd (2.98 Å), 6.4 Mg–Pd (2.91 Å) and 3.2 Sc–Mg (3.03 Å) bonds per nm², for the two new faces together.", "The slab is bare and stoichiometric. A learned potential (PET-OMat) chose its cut and starting positions, from which r²SCAN relaxed it, with its middle held. A reconstruction may have been missed, and no other thickness was tried."], "caution": "Some of these results are doubtful; see the notes after them.", "values": {"surface_energy_J_per_m2": 1.36, "work_function_eV": 3.82, "tensile_surface_stress_averaged_over_directions_N_per_m": 1.7, "outer_atoms_move_out_from_slab_middle_A": {"Sc": -0.35}}, "structure": {"cell": {"a": 4.376, "c": 6.055}, "sites": [["Sc", "1a", 0, 0, 0], ["Mg", "1b", 0, 0, 0.5], ["Pd", "2d", "1/3", "2/3", 0.2623], ["Ga", "2d", "1/3", "2/3", 0.7453]], "relaxed_in": "r²SCAN", "starting_structure": "a calculated one from the Alexandria database", "slab": {"atoms": 60, "thickness_A": 16.1, "surface_cell": {"a": 4.38, "b": 14.29, "gamma": 90.0}}}, "ground_state": {"method": "r²SCAN", "program": "dft", "energy_above_hull_meV_per_atom": 48, "magnetic_order": "none"}, "notes_on_the_results": {"notes": ["Relaxing moves Ga atoms by up to 1.0 Å, so the values are of a face that has rearranged, and may no longer end as it was cut.", "Another cut of this face gives 1.37 J/m², as the mean of its two sides."]}, "run_times": {"this_property": ["The learned potential PET-OMat, first guess at the structure, which DFT may not use (6 atoms): 11 s on 4 vCPUs (AMD EPYC).", "The learned potential PET-OMat, screening and relaxations of candidate slabs, 3 runs (at most 112 atoms): from 53 s (1 face) to 3.5 min (13 faces) on 16 vCPUs, summing to 5.7 min.", "r²SCAN relaxation in a fixed cell, 7 runs (cell with vacuum): from 35 s (18 atoms, 81 k-points, 5 steps) to 2.6 min (60 atoms, 27 k-points, 5 steps) on 16 vCPUs (Intel Xeon), summing to 11 min.", "r²SCAN single point, 10 runs: from 20 s (18 atoms, 169 k-points, cell with vacuum) to 4.0 min (48 atoms, 63 k-points, cell with vacuum) on 16 vCPUs, summing to 13 min.", "r²SCAN single point, 3 runs (6 atoms): from 26 s (1,859 k-points) to 2.0 min (2,184 k-points) on 4 vCPUs (Intel Xeon), summing to 4.4 min.", "Together these used 8.2 vCPU-hours.", "These runs were for 7 cuts of its faces together."]}}